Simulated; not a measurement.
{"formula": "MgHgSe2", "space_group": "P3m1", "property": "Pockels effect", "method": {"name": "r²SCAN perturbation theory for χ⁽²⁾, the Raman tensors and the Born charges, and r²SCAN+rVV10 finite displacements for the vibrations at Γ, in a clamped cell at 0 K and at low optical frequency", "program": "The DFT code, with our own scripts for combining those by Veithen, Gonze and Ghosez's formula", "known_error": "The error of these figures isn't known, since our tests against measurement counted no such run."}, "notes": ["The values leave out spin–orbit coupling.", "The remaining notes are on the crystal's structure and ground state.", "Without spin–orbit coupling, a narrow gap in r²SCAN+rVV10 of a compound of Sb, Te, Hg or Tl can be too wide as well as too narrow."], "caution": "Some of these results are doubtful; see the notes after them.", "structure": {"cell": {"a": 4.279, "c": 6.94}, "sites": [["Mg", "1a", 0, 0, 0], ["Hg", "1b", "1/3", "2/3", 0.4892], ["Se", "1a", 0, 0, 0.6283], ["Se", "1b", "1/3", "2/3", 0.106]], "relaxed_in": "r²SCAN+rVV10", "starting_structure": "a calculated one from the Open Quantum Materials Database"}, "values": {"largest_r_pm_per_V": null, "largest_n3r_pm_per_V": null, "largest_n3r_over_the_permittivity_along_the_field_pm_per_V": null}, "ground_state": {"method": "r²SCAN+rVV10", "program": "dft", "energy_above_hull_meV_per_atom": 38, "magnetic_order": "none"}, "notes_on_the_results": {"notes": ["This run failed a check, so its figures are only in these notes, as calculated, and aren't given as values. In r²SCAN+rVV10 the least direct gap is only 0.67 eV, under our limit of 0.7 eV, below which a response of third order depends strongly on the gap, and may not be converged.", "The electrons' response keeps r²SCAN's own gap, which is about 0.7 eV on its k-mesh, though a mesh can miss the band edges. The cell is clamped, as above its acoustic resonances, so the part that a piezoelectric strain adds is left out.", "r in pm/V, with its electrons' and its ions' parts in brackets, and x along a and z along c: r₂₂ = +6.44 (+4.66, +1.78), r₃₃ = +4.43 (+4.21, +0.22), r₁₃ = −1.04 (+1.78, −2.82), r₅₁ = +0.04 (+2.01, −1.96), and symmetry gives the rest.", "The largest coefficient for any polarisation of the light and direction of the field is 6.52 pm/V, for light polarised along a and a field at θ = 81° from z and φ = 90° from x. The clamped permittivity along that field is 13.1.", "Of that coefficient, taken as positive, the electrons give +4.32 pm/V and the ions +2.21. The ions' largest parts come from the vibrations at 138 cm⁻¹ (+1.12 pm/V, with its kinetic energy 79% on Se and 21% on Hg), 31 cm⁻¹ (+0.47 pm/V, with 57% on Se, 26% on Hg and 17% on Mg) and 116 cm⁻¹ (+0.30 pm/V, with 51% on Se and 44% on Hg).", "The electrons' refractive index n at low frequency is 2.694 for light polarised across c and 2.533 along it. A field E changes the refractive index n by −n³rE/2.", "The product n³r reaches 128 pm/V, for about the same light and field as r.", "The ratio of n³r to the clamped permittivity along the field reaches 9.76 pm/V, for about the same light and field as r."]}, "run_times": {"this_property": ["r²SCAN DFPT Raman tensors and χ⁽²⁾ with their ground state (4 atoms, 144 k-points, 600-point k-mesh for the density and further k-points of its own for the field's response): 1.7 min on 16 vCPUs (AMD EPYC).", "r²SCAN+rVV10 finite-difference Γ-point phonons with their ground state (4 atoms, 450 k-points): 31 s on 16 vCPUs (AMD EPYC).", "r²SCAN DFPT permittivity and Born charges with their ground state (4 atoms, 450 k-points, further k-points of its own for the field's response): 24 s on 16 vCPUs (AMD EPYC).", "Together these used 42 vCPU-minutes."]}}